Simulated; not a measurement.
{"formula": "ScN", "space_group": "Fm-3m", "property": "relaxed structure and ground state", "method": {"name": "SCAN", "program": "VASP 6.6.1", "in_general": "The crystal is relaxed with density functional theory in VASP, a plane-wave PAW code, using SCAN, a meta-GGA functional, with spin. DFT starts from a learned potential's guess (PET-MAD or PET-OMat) where that lies near the starting structure, and from the starting structure too where the guess goes far. A few collinear magnetic orders are tried wherever a moment survives, and the relaxation keeps the starting symmetry unless such an order lowers it. All this is at 0 K, for perfectly ordered crystals, without zero-point energy, spin–orbit coupling, a Hubbard U or long-range dispersion forces. VASP gives the energies, forces and stresses, and our own optimiser moves the atoms and the cell, with the stress corrected for the finite cutoff."}, "structure": {"cell": {"a": 4.492}, "sites": [["Sc", "4a", 0, 0, 0], ["N", "4b", 0.5, 0.5, 0.5]], "relaxed_in": "SCAN", "starting_structure": "a measured one from the Crystallography Open Database", "before_relaxation": {"space_group": "Fm-3m", "cell": {"a": 4.5}, "sites": [["Sc", "4a", 0, 0, 0], ["N", "4b", 0.5, 0.5, 0.5]]}}, "values": {"volume_Å3_per_atom": 11.33, "density_g_per_cm3": 4.32, "formation_energy_eV_per_atom": -2.203, "band_gap_eV": 0.31, "least_direct_gap_eV": 1.28, "magnetic_order": "none"}, "measured": ["Measured at an unlisted temperature: a = 4.500 Å (Schuster and Bauer, Journal of the Less-Common Metals 109, 345, 1985; COD 1539297). The relaxed volume is 0.5% smaller."], "notes_on_the_results": {"notes": ["Relaxed ScN: space group Fm-3m, 2 atoms in the primitive cell, 11.33 Å³ per atom, 4.32 g/cm³", "Neighbours: Sc has 6 N at 2.25 Å and 12 Sc at 3.18 Å [ScN₆ octahedron]. N has 6 Sc at 2.25 Å.", "Formation energy: −2.203 eV per atom, from hcp Sc (space group P6_3/mmc, ferromagnetic in SCAN, unlike the real metal) and N₂ molecules.", "Magnetism: no moments survive from a start with parallel spins.", "Band gap (SCAN): 0.31 eV, indirect, from Γ to X. The least direct gap is 1.28 eV, at X."]}, "run_times": {"this_calculation": ["VASP, SCAN single point, 3 runs (2 atoms): from 20 s (10×10×10 k-mesh) to 33 s (14×14×14 k-mesh) on 4 vCPUs (AMD EPYC), summing to 78 s.", "The learned potential PET-OMat, finite-difference Hessian to precondition DFT's relaxation (2 atoms): 8 s on 4 vCPUs (Intel Xeon).", "VASP, SCAN relaxation (2 atoms, 432 k-points, 3 steps): 54 s on 4 vCPUs (AMD EPYC).", "VASP, SCAN single point with band energies (2 atoms, 10×10×10 k-mesh, bands at 189 k-points): 72 s on 4 vCPUs (AMD EPYC).", "Together these used 14 vCPU-minutes."]}}